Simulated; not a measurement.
{"formula": "V11W2", "space_group": "R-3m", "property": "orbital make-up of the electronic states", "method": {"name": "r²SCAN, with Löwdin's projections of the states", "program": "our DFT code", "known_error": "In our tests on 61 crystals, our DFT code and VASP agreed within 0.05 eV on a centre and 1 point on a share nine times in ten, but another choice of orbitals often changes a share by 10 to 60% of itself, and typically moves a centre by 0.1 eV, or by 0.3 for an early metal's d and 0.7 for a metal's p."}, "notes": ["Our DFT code projects the states on free atoms' orbitals, made orthogonal by Löwdin's method, and our own script averages over energy, so counts and shares are approximate.", "A shell's centre is the mean energy of the middle 80% of its filled states, over all its element's atoms, and its marks are the means around their 10% and 90% points. Its count includes its share of the bonds, so a formally empty shell has one too.", "Energies are from the Fermi level, and states are counted down to −17 eV. A shell may have gaps between its marks, so its centre is a mean and needn't be a level. Weight in a distant band can pull a mark far out, and the centre too.", "Densities of states are of both spins, and are converged to about 5%, except beside narrow peaks and in dips. Those at the Fermi level are averaged over about 0.1 eV, so beside a steep edge they take in its tail.", "The rest of the states lies in shells that aren't named, such as most elements' outer s, or in no orbital, as between the atoms. Most metals' empty p shells aren't projected on, so their neighbours' counts and shares take in part of that weight.", "These states are calculated without spin–orbit coupling, which would split W 5d.", "The remaining notes are on the crystal's structure and ground state.", "r²SCAN can give a metal moments that are too large, or that the real one lacks, and can choose the wrong order."], "structure": {"cell": {"a": 4.877, "c": 26.324}, "sites": [["V", "3a", 0, 0, 0], ["V", "6c", 0, 0, 0.3523], ["V", "6c", 0, 0, 0.4562], ["V", "18h", 0.1649, 0.8351, 0.742], ["W", "6c", 0, 0, 0.1674]], "relaxed_in": "r²SCAN", "starting_structure": "a calculated one from the Open Quantum Materials Database"}, "values": {"filled_shells": {"V 3d": {"electrons_per_atom": 4.0, "centre_eV": -1.43, "lower_mark_eV": -3.2, "upper_mark_eV": -0.4}, "W 5d": {"electrons_per_atom": 5.0, "centre_eV": -2.11, "lower_mark_eV": -3.8, "upper_mark_eV": -0.6}}, "states_at_the_fermi_level_per_eV_per_atom": 0.59, "mean_states_per_eV_per_atom_in_ranges_from_the_fermi_level": {"−1.5 to 0 eV": 1.69, "−0.3 to 0 eV": 0.91, "0 to 0.3 eV": 0.56, "0 to 1.5 eV": 0.98}, "shares_at_the_fermi_level_percent": {"V 3d": 75, "W 5d": 10, "the rest": 14}, "states_at_the_fermi_level_per_eV_per_atom_of_its_element": {"V 3d": 0.53, "W 5d": 0.39}}, "ground_state": {"method": "r²SCAN", "program": "our DFT code", "energy_above_hull_meV_per_atom": 77, "magnetic_order": "antiferromagnetic"}, "notes_on_the_results": {"notes": ["Within 1.5 eV of the Fermi level the density of states, per eV and atom and averaged over about 0.1 eV, is highest (2.40) at −0.80 eV. It stays above half of that from −1.68 to −0.23 eV, which reaches beyond those 1.5 eV. Within 1.5 eV of the Fermi level it is lowest (0.52) at +0.15 eV."]}, "run_times": {"this_property": ["Our DFT code, r²SCAN single point with density of states (26 atoms, 320 k-points, 1,568-point k-mesh for the density of states, spin-polarised): 12 min on 16 vCPUs (Intel Xeon)."]}}